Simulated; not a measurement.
{"material": "amorphous SiO₂/largely crystalline HfO₂ with an oxide layer of 75% Dy and 25% Zr", "family": "dipole layers between amorphous silica and largely crystalline hafnia", "design": {"dopant": "Dy", "codopant": "Zr", "share": 25}, "added_cations_1e14_per_cm2": {"Dy": 5.44, "Zr": 1.81}, "method": "Learned potentials made this structure. NEP89 quenched the two films, and PET-MAD relaxed them, and then, with every mass set to 25 u, melted the middle of the stack at 5000 K, held it at 3200 K for 4.5 ps, cooled it to 1400 K in 9 ps and then to 100 K, and relaxed it. r²SCAN in our DFT code at 500 eV (PAW, Γ point, dipole correction) then relaxed it for up to 12 steps, towards 0.12 eV/Å. Atoms tagged 0 stayed where the potentials put them, and those tagged 2 moved as one body. The undoped stacks' and crystalline oxides' values were calculated beforehand in our DFT code, with the same PAW files. A threshold shift is the vacuum step of a blank, which is the same stack with a layer of HfO₂, less this stack's. The learned potential is poor for open 4f shells, so it melted Y in place of Dy, and only the DFT relaxation tells the two apart. There Dy is trivalent, with its 4f electrons held in the core, so their levels are left out of the gap.", "check_against_measurements": "This method missed its check: for six elements, differences between mean shifts were 0.32 V off, where 0.25 was allowed and predicting no change gives 0.44. That supports a large change's direction, and not its size. The other quantities are unchecked. Measured with Dy alone, in other stacks: about −0.25 V from a 1 nm cap, of which an unknown share reached the interface (Van Elshocht et al., Journal of Vacuum Science and Technology B 27, 209, 2009). No measured shift was compared for Zr.", "limits": "There is no silicon channel, gate metal or fixed charge, and the layer was put at the interface by hand. The potentials have no explicit long-range electrostatics. PET-MAD's energies favour large dipoles more than r²SCAN's do, so it probably exaggerates differences between layers. The slab's free faces can set its gap. The melt's height is fixed by an assumed volume for each oxide, which the added thickness mostly repeats.", "note": "This is one small glass. Its step scatters from glass to glass by 0.6 to 1.2 V, depending on the layer, so only the mean of many is a prediction. A state's shares are as our DFT code divides it among the atoms, and another division would give other shares.", "caution": "Some of these results are doubtful; see the notes after them.", "zero_of_the_shifts": "The blank only adds HfO₂ to HfO₂, which should shift nothing, yet its vacuum step lies 0.26 ± 0.05 V from that of the stack with no layer, for an unknown cause. So the zero of these shifts is unsure by about that much, and those from the blank were mostly more negative than the measured ones.", "threshold_shift_of_all_cells_V": {"mean": -0.361, "standard_error": 0.074, "cells": 127, "mean_from_the_stack_with_no_layer": -0.1}, "r2SCAN": {"vacuum_step_hafnia_less_silica_eV": 0.882, "slab_gap_eV": 2.774, "highest_filled_state_shares": {"O": 0.95, "Si": 0.0, "Hf": 0.05, "Dy": 0.0, "Zr": 0.0}, "lowest_empty_state_shares": {"O": 0.58, "Si": 0.15, "Hf": 0.0, "Dy": 0.26, "Zr": 0.01}, "threshold_shift_V": -2.475, "largest_force_left_eV_per_angstrom": 0.111, "dopants": {"Dy": {"effective_coordination_number": 4.68, "oxygen_bond_angstrom": 2.223, "share_of_its_oxygens_on_Si": 0.4, "share_of_its_oxygens_on_Hf": 0.5}, "Zr": {"effective_coordination_number": 4.63, "oxygen_bond_angstrom": 2.056, "share_of_its_oxygens_on_Si": 0.4, "share_of_its_oxygens_on_Hf": 0.5}}, "Si_O_Si_bridges": 43, "oxygens_on_one_Si": 10, "O_O_bonds": 0}, "structure_from_the_learned_potentials": {"cell_angstrom": [10.5, 10.5, 29.0], "elements": "O O O Si O O Si O O Si Si Si O O Si Si O Si O Si O Si Si Si O O Si O Si O O O Si Si O O Si O O Si O O Si O O O O O O O O O O Si O Si Si O O Si O O O O O O O O Si O O O O O O O Hf Hf Hf Hf Hf Hf O Hf O Hf O O O O Hf O Hf O O O Hf O O Hf O O O O O O Hf Hf O O O O Hf Hf O O O O O O O O O O Hf O O O O O Hf Hf Hf Hf O Hf O Hf O O O O O Hf Dy O O Zr Dy Dy O O O Zr Dy Dy O O Dy O O O O O O", "tags": "100100001000001110111101111100100010100001000010111100110001100001110101211222212111111212221122221122111111212121212111212221212211222212121221111111111111111111111", "positions_angstrom": [[0.832, 0.021, 13.014], [1.394, 6.51, 7.387], [8.62, 4.161, 5.129], [0.453, 6.839, 11.018], [8.257, 10.079, 8.669], [5.277, 7.773, 5.601], [3.845, 8.242, 6.169], [9.301, 0.424, 6.568], [5.304, 8.344, 10.096], [4.896, 7.31, 8.88], [1.675, 0.043, 8.755], [8.517, 4.153, 8.257], [9.757, 8.275, 7.301], [2.667, 0.768, 7.718], [8.391, 0.042, 10.256], [7.622, 2.892, 10.517], [3.835, 4.302, 11.47], [6.628, 7.547, 6.455], [4.09, 6.193, 9.773], [3.461, 0.982, 10.972], [4.104, 1.981, 9.881], [7.729, 1.659, 15.499], [4.367, 3.67, 6.172], [5.689, 9.352, 11.314], [9.52, 9.733, 11.075], [6.583, 1.543, 16.642], [6.451, 3.782, 13.364], [0.984, 8.2, 11.678], [2.022, 5.938, 6.004], [6.277, 7.185, 8.022], [6.922, 10.267, 10.837], [3.202, 4.806, 6.038], [3.911, 0.792, 6.707], [8.727, 9.536, 7.219], [6.527, 2.538, 9.422], [3.847, 7.892, 7.773], [10.488, 9.334, 12.371], [3.892, 2.138, 5.749], [4.679, 3.568, 7.761], [0.535, 7.675, 8.107], [0.061, 2.708, 6.298], [6.966, 3.109, 11.97], [7.195, 4.681, 5.8], [7.486, 8.92, 6.387], [1.434, 8.998, 8.351], [0.747, 5.16, 5.287], [2.405, 2.116, 15.531], [3.81, 9.864, 5.926], [10.476, 7.066, 9.496], [8.654, 1.636, 10.668], [9.035, 2.34, 16.187], [3.024, 1.923, 12.242], [7.202, 4.192, 7.338], [10.064, 4.243, 5.949], [6.828, 5.313, 13.307], [3.353, 5.832, 11.204], [5.148, 2.332, 8.69], [7.341, 6.294, 5.738], [0.371, 0.977, 8.554], [3.449, 3.408, 12.767], [2.208, 0.225, 10.27], [2.702, 7.331, 5.415], [9.688, 4.899, 7.4], [8.979, 2.593, 8.374], [5.714, 4.137, 5.322], [1.684, 5.714, 10.998], [2.132, 4.07, 13.466], [8.298, 4.31, 9.908], [9.943, 1.676, 7.422], [6.157, 8.678, 12.729], [5.21, 1.019, 7.703], [4.448, 10.363, 11.58], [10.001, 0.886, 23.871], [1.542, 9.64, 18.17], [9.762, 1.997, 19.398], [1.252, 3.279, 21.855], [3.005, 4.696, 22.336], [1.252, 2.033, 23.443], [8.258, 7.278, 23.446], [10.109, 5.951, 18.549], [6.504, 4.697, 22.335], [8.184, 3.289, 19.732], [8.362, 10.195, 18.145], [8.444, 8.539, 19.63], [1.817, 8.22, 14.948], [2.876, 0.45, 18.95], [6.441, 4.404, 20.211], [8.263, 8.527, 21.863], [9.806, 6.099, 11.91], [1.254, 5.806, 22.055], [10.005, 9.942, 22.349], [1.256, 8.528, 21.862], [1.081, 3.055, 19.667], [9.906, 5.909, 16.413], [10.008, 8.574, 23.825], [3.003, 8.576, 23.819], [8.253, 2.031, 23.441], [3.002, 3.329, 23.811], [1.621, 6.685, 18.766], [8.515, 4.441, 16.079], [10.002, 3.327, 23.816], [4.753, 0.558, 22.052], [10.131, 9.814, 20.107], [2.735, 5.462, 15.985], [6.682, 9.655, 20.08], [7.225, 3.032, 14.612], [3.132, 5.454, 18.151], [6.301, 7.077, 16.982], [4.755, 5.81, 22.048], [1.116, 4.317, 18.042], [6.501, 3.328, 23.807], [3.159, 4.619, 20.067], [3.002, 9.944, 22.345], [6.447, 0.204, 18.389], [3.008, 6.134, 23.864], [10.043, 4.468, 20.197], [8.256, 0.554, 22.056], [9.911, 7.138, 20.215], [4.899, 7.648, 15.162], [8.63, 4.395, 18.094], [3.003, 0.888, 23.867], [7.598, 7.133, 18.485], [1.251, 0.556, 22.058], [4.751, 3.284, 21.852], [6.503, 9.945, 22.344], [6.56, 2.015, 19.406], [6.505, 6.134, 23.863], [6.069, 9.218, 16.964], [8.259, 3.279, 21.854], [8.256, 5.807, 22.052], [10.299, 0.278, 18.048], [4.799, 3.211, 19.756], [4.752, 2.034, 23.437], [4.756, 7.28, 23.442], [10.004, 6.132, 23.868], [10.005, 4.694, 22.34], [6.797, 5.308, 16.192], [1.255, 7.279, 23.447], [1.377, 1.638, 18.19], [6.506, 8.576, 23.816], [2.866, 9.52, 20.285], [4.754, 8.532, 21.86], [6.501, 0.887, 23.865], [1.122, 8.372, 19.749], [7.794, 7.233, 13.201], [4.346, 0.156, 14.977], [0.053, 10.325, 16.091], [3.2, 6.902, 14.604], [0.15, 4.19, 12.495], [9.924, 8.23, 15.786], [9.588, 8.522, 13.457], [10.0, 8.135, 18.009], [7.654, 7.85, 15.258], [5.953, 9.516, 14.967], [1.22, 3.856, 15.797], [4.494, 2.191, 16.138], [7.572, 0.325, 14.623], [3.552, 6.68, 12.556], [1.923, 0.04, 14.862], [4.833, 3.381, 13.7], [4.618, 6.657, 17.925], [9.942, 4.201, 14.389], [3.006, 2.065, 20.106], [4.238, 3.669, 17.842], [4.488, 0.804, 17.942]]}, "structure_after_r2SCAN": {"cell_angstrom": [10.5, 10.5, 29.0], "elements": "O O O Si O O Si O O Si Si Si O O Si Si O Si O Si O Si Si Si O O Si O Si O O O Si Si O O Si O O Si O O Si O O O O O O O O O O Si O Si Si O O Si O O O O O O O O Si O O O O O O O Hf Hf Hf Hf Hf Hf O Hf O Hf O O O O Hf O Hf O O O Hf O O Hf O O O O O O Hf Hf O O O O Hf Hf O O O O O O O O O O Hf O O O O O Hf Hf Hf Hf O Hf O Hf O O O O O Hf Dy O O Zr Dy Dy O O O Zr Dy Dy O O Dy O O O O O O", "tags": "100100001000001110111101111100100010100001000010111100110001100001110101211222212111111212221122221122111111212121212111212221212211222212121221111111111111111111111", "positions_angstrom": [[0.889, -0.016, 12.821], [1.394, 6.51, 7.387], [8.62, 4.161, 5.129], [0.508, 6.764, 10.937], [8.257, 10.079, 8.669], [5.277, 7.773, 5.601], [3.845, 8.242, 6.169], [9.301, 0.424, 6.568], [5.284, 8.358, 10.06], [4.896, 7.31, 8.88], [1.675, 0.043, 8.755], [8.517, 4.153, 8.257], [9.757, 8.275, 7.301], [2.667, 0.768, 7.718], [8.398, 0.049, 10.243], [7.603, 2.857, 10.464], [3.862, 4.227, 11.337], [6.628, 7.547, 6.455], [4.164, 6.116, 9.676], [3.478, 0.95, 10.955], [4.129, 1.959, 9.877], [7.824, 1.494, 15.081], [4.367, 3.67, 6.172], [5.71, 9.354, 11.269], [9.564, 9.709, 10.945], [6.613, 1.062, 16.088], [6.415, 3.754, 13.211], [1.052, 8.157, 11.513], [2.022, 5.938, 6.004], [6.277, 7.185, 8.022], [6.908, 10.308, 10.775], [3.202, 4.806, 6.038], [3.911, 0.792, 6.707], [8.727, 9.536, 7.219], [6.578, 2.5, 9.309], [3.847, 7.892, 7.773], [10.55, 9.284, 12.214], [3.892, 2.138, 5.749], [4.679, 3.568, 7.761], [0.535, 7.675, 8.107], [0.061, 2.708, 6.298], [6.798, 2.999, 11.829], [7.195, 4.681, 5.8], [7.486, 8.92, 6.387], [1.434, 8.998, 8.351], [0.747, 5.16, 5.287], [2.541, 2.112, 15.209], [3.81, 9.864, 5.926], [10.435, 7.015, 9.445], [8.678, 1.643, 10.656], [9.01, 2.191, 15.924], [3.018, 1.889, 12.199], [7.202, 4.192, 7.338], [10.064, 4.243, 5.949], [6.855, 5.253, 13.058], [3.386, 5.755, 11.077], [5.148, 2.332, 8.69], [7.341, 6.294, 5.738], [0.371, 0.977, 8.554], [3.433, 3.39, 12.658], [2.222, 0.214, 10.249], [2.702, 7.331, 5.415], [9.688, 4.899, 7.4], [8.979, 2.593, 8.374], [5.714, 4.137, 5.322], [1.742, 5.664, 10.801], [2.093, 4.082, 13.244], [8.285, 4.298, 9.898], [9.943, 1.676, 7.422], [6.217, 8.641, 12.622], [5.21, 1.019, 7.703], [4.453, 10.332, 11.552], [10.162, 0.792, 23.479], [1.657, 9.578, 17.765], [9.899, 1.905, 19.047], [1.412, 3.185, 21.463], [3.165, 4.602, 21.944], [1.412, 1.94, 23.051], [8.418, 7.184, 23.054], [10.251, 5.859, 18.201], [6.664, 4.604, 21.944], [8.333, 3.205, 19.375], [8.479, 10.068, 17.783], [8.606, 8.414, 19.29], [1.903, 8.201, 14.724], [3.0, 0.373, 18.561], [6.579, 4.284, 19.814], [8.424, 8.434, 21.472], [9.902, 5.992, 11.833], [1.414, 5.713, 21.664], [10.165, 9.849, 21.957], [1.416, 8.434, 21.471], [1.239, 2.969, 19.306], [10.049, 5.774, 16.032], [10.168, 8.481, 23.433], [3.164, 8.483, 23.427], [8.414, 1.938, 23.049], [3.162, 3.235, 23.419], [1.769, 6.606, 18.387], [8.602, 4.318, 15.767], [10.163, 3.234, 23.424], [4.913, 0.464, 21.66], [10.279, 9.722, 19.718], [2.864, 5.409, 15.675], [6.831, 9.535, 19.748], [7.189, 2.942, 14.41], [3.278, 5.363, 17.823], [6.44, 6.982, 16.716], [4.915, 5.717, 21.656], [1.267, 4.236, 17.691], [6.661, 3.234, 23.415], [3.306, 4.502, 19.694], [3.162, 9.851, 21.953], [6.581, 0.067, 18.097], [3.168, 6.04, 23.472], [10.199, 4.377, 19.814], [8.416, 0.461, 21.665], [10.087, 7.04, 19.868], [5.067, 7.631, 14.913], [8.778, 4.298, 17.742], [3.163, 0.794, 23.475], [7.792, 6.974, 18.167], [1.411, 0.462, 21.666], [4.911, 3.191, 21.46], [6.663, 9.852, 21.952], [6.752, 1.941, 18.93], [6.665, 6.041, 23.471], [6.095, 9.064, 16.787], [8.419, 3.185, 21.463], [8.416, 5.714, 21.66], [10.397, 0.228, 17.729], [4.952, 3.077, 19.373], [4.912, 1.94, 23.045], [4.917, 7.187, 23.05], [10.164, 6.039, 23.476], [10.165, 4.6, 21.948], [6.912, 5.234, 15.847], [1.415, 7.186, 23.055], [1.502, 1.574, 17.812], [6.666, 8.483, 23.424], [3.02, 9.436, 19.875], [4.915, 8.439, 21.468], [6.661, 0.794, 23.473], [1.284, 8.289, 19.363], [7.814, 7.191, 13.089], [4.385, 0.06, 14.72], [0.108, 10.275, 15.767], [3.341, 6.922, 14.421], [0.155, 4.021, 12.22], [10.096, 8.139, 15.51], [9.652, 8.425, 13.244], [10.147, 8.023, 17.688], [7.785, 7.841, 15.097], [6.084, 9.576, 14.831], [1.312, 3.842, 15.49], [4.613, 2.136, 15.811], [7.742, 0.265, 14.06], [3.617, 6.638, 12.385], [2.003, 0.01, 14.656], [4.805, 3.404, 13.596], [4.747, 6.576, 17.63], [9.962, 3.959, 14.097], [3.138, 1.962, 19.736], [4.41, 3.604, 17.47], [4.648, 0.812, 17.654]]}, "notes_on_the_results": {"known_limit": "Where our DFT code holds a lanthanide's 4f shell in the core, it uses pslibrary's PAW files with an added f projector. That projector was set by agreement with VASP, so a repeat in VASP isn't wholly independent. "}, "run_times": ["melt and quench of 2 cells with the learned potential PET-MAD, 64 runs (165 atoms): 3,005 to 5,240 s each on 4 vCPUs (AMD EPYC).", "r²SCAN relaxation in our DFT code, 128 runs (165 atoms): 149 to 958 s each on 16 vCPUs (AMD EPYC, Intel Xeon).", "HSE06 single point in our DFT code, 4 runs (165 atoms): 611 to 1,019 s each on 16 vCPUs (AMD EPYC, Intel Xeon)."]}